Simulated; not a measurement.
{"material": "amorphous SiO₂/largely crystalline HfO₂ with an oxide layer of 75% Ta and 25% Al", "family": "dipole layers between amorphous silica and largely crystalline hafnia", "design": {"dopant": "Al", "codopant": "Ta", "share": 75}, "added_cations_1e14_per_cm2": {"Al": 1.81, "Ta": 5.44}, "method": "Learned potentials made this structure. NEP89 quenched the two films, and PET-MAD relaxed them, and then, with every mass set to 25 u, melted the middle of the stack at 5000 K, held it at 3200 K for 4.5 ps, cooled it to 1400 K in 9 ps and then to 100 K, and relaxed it. r²SCAN at 500 eV (PAW, Γ point, dipole correction) then relaxed it for up to 12 steps, towards 0.12 eV/Å. Atoms tagged 0 stayed where the potentials put them, and those tagged 2 moved as one body. The undoped stacks' and crystalline oxides' values were calculated beforehand in the DFT code, with the same PAW files. A threshold shift is the vacuum step of a blank, which is the same stack with a layer of HfO₂, less this stack's.", "check_against_measurements": "This method missed its check: for six elements, differences between mean shifts were 0.32 V off, where 0.25 was allowed and predicting no change gives 0.44. That supports a large change's direction, and not its size. The other quantities are unchecked. Measured with Al alone, in other stacks: +40 mV for each 10¹⁴/cm² (Suarez-Segovia et al., IEEE Electron Device Letters), and +0.12 V for 0.56 nm of its oxide (Zheng et al., IEEE Transactions on Electron Devices, 2022).", "limits": "There is no silicon channel, gate metal or fixed charge, and the layer was put at the interface by hand. The potentials have no explicit long-range electrostatics. PET-MAD's energies favour large dipoles more than r²SCAN's do, so it probably exaggerates differences between layers. The slab's free faces can set its gap. The melt's height is fixed by an assumed volume for each oxide, which the added thickness mostly repeats.", "note": "This is one small glass. Its step scatters from glass to glass by 0.6 to 1.2 V, depending on the layer, so only the mean of many is a prediction. A state's shares are as the DFT code divides it among the atoms, and another division would give other shares.", "zero_of_the_shifts": "The blank only adds HfO₂ to HfO₂, which should shift nothing, yet its vacuum step lies 0.26 ± 0.05 V from that of the stack with no layer, for an unknown cause. So the zero of these shifts is unsure by about that much, and those from the blank were mostly more negative than the measured ones.", "threshold_shift_of_all_cells_V": {"mean": 0.017, "standard_error": 0.079, "cells": 126, "mean_from_the_stack_with_no_layer": 0.278}, "r2SCAN": {"vacuum_step_hafnia_less_silica_eV": -1.077, "slab_gap_eV": 4.098, "highest_filled_state_shares": {"O": 0.95, "Si": 0.0, "Hf": 0.04, "Ta": 0.0, "Al": 0.0}, "lowest_empty_state_shares": {"O": 0.36, "Si": 0.02, "Hf": 0.06, "Ta": 0.56, "Al": 0.0}, "threshold_shift_V": -0.541, "largest_force_left_eV_per_angstrom": 0.313, "dopants": {"Al": {"effective_coordination_number": 3.93, "oxygen_bond_angstrom": 1.772, "share_of_its_oxygens_on_Si": 0.12, "share_of_its_oxygens_on_Hf": 0.62}, "Ta": {"effective_coordination_number": 4.76, "oxygen_bond_angstrom": 1.917, "share_of_its_oxygens_on_Si": 0.28, "share_of_its_oxygens_on_Hf": 0.66}}, "Si_O_Si_bridges": 42, "oxygens_on_one_Si": 12, "O_O_bonds": 0}, "structure_from_the_learned_potentials": {"cell_angstrom": [10.5, 10.5, 29.0], "elements": "O O O O Si O Si O O O O O Si O O Si Si Si O Si Si O O O Si O Si O O Si O O O Si O O O O O Si Si O O Si O O O O O Si Si O O O O O O Si Si O Si O O O Si Si O O Si O O Si O O Hf Hf O O O O O O O O O Hf Hf O Hf O Hf Hf Hf Hf O O Hf O Hf O O O O O O O O Hf Hf O Hf Hf Hf O O O Hf O O O O O O Hf O Hf O O O O O O Hf Hf O O O Hf O O O O Hf Hf O O Ta Ta O O O Ta O O O O Ta Al Ta O O O Al O O O Ta O O O", "tags": "10110000110111101011100100001110110111110001000101110100000011100101001011211212112221121211122221221211121222221122222121121111121221211112221211111111111111111111111111", "positions_angstrom": [[4.172, 8.8, 9.289], [8.443, 6.073, 7.602], [6.379, 10.401, 13.787], [4.834, 10.061, 11.504], [9.724, 2.888, 8.083], [2.887, 0.908, 7.787], [4.263, 3.494, 6.755], [10.034, 6.24, 5.592], [0.41, 9.326, 13.518], [9.874, 1.025, 14.072], [4.219, 4.968, 6.088], [10.257, 6.572, 9.91], [3.546, 1.782, 8.968], [4.848, 6.58, 10.518], [4.943, 5.881, 15.493], [7.697, 0.242, 5.613], [1.733, 2.272, 11.509], [8.454, 5.959, 5.968], [4.814, 3.455, 14.13], [4.164, 4.968, 14.462], [5.142, 6.386, 12.108], [3.634, 6.554, 7.95], [2.22, 6.694, 5.786], [2.642, 3.258, 12.385], [1.938, 1.7, 6.701], [7.77, 4.581, 5.378], [6.352, 8.117, 5.872], [4.83, 7.526, 5.728], [8.033, 5.64, 10.233], [5.116, 9.968, 9.933], [8.345, 2.353, 11.97], [3.028, 2.708, 5.999], [8.913, 8.821, 8.76], [9.173, 5.707, 9.058], [8.655, 2.882, 6.895], [9.197, 1.924, 9.312], [2.916, 8.772, 13.018], [2.784, 4.342, 15.07], [2.478, 1.896, 10.159], [9.414, 1.853, 10.917], [7.491, 9.409, 8.256], [9.236, 10.458, 5.169], [0.541, 7.594, 7.686], [0.137, 0.256, 12.857], [6.641, 9.567, 5.14], [3.904, 3.24, 8.347], [10.012, 4.357, 8.718], [6.673, 9.721, 9.606], [6.643, 8.289, 7.455], [3.798, 7.214, 9.434], [8.007, 5.778, 11.866], [0.92, 7.243, 12.206], [7.672, 0.173, 7.247], [0.792, 8.903, 9.954], [0.144, 10.117, 7.454], [0.609, 8.67, 5.285], [5.844, 3.1, 6.584], [0.024, 8.908, 8.534], [0.727, 7.261, 6.086], [7.322, 1.73, 5.06], [1.514, 8.108, 13.463], [1.576, 1.017, 12.575], [2.395, 6.879, 10.128], [1.306, 0.767, 5.529], [0.179, 10.134, 5.824], [0.96, 7.381, 10.596], [0.671, 2.4, 7.502], [1.58, 7.393, 14.895], [3.73, 6.478, 6.352], [7.495, 7.1, 5.326], [4.848, 0.964, 9.387], [7.357, 3.101, 5.967], [1.61, 9.809, 16.311], [2.866, 3.547, 18.065], [7.376, 7.119, 23.512], [1.271, 3.557, 16.445], [3.207, 7.681, 17.406], [8.524, 1.869, 23.939], [3.806, 0.065, 18.389], [8.85, 3.62, 22.126], [0.08, 1.967, 16.869], [9.96, 8.774, 20.352], [3.274, 5.365, 23.937], [0.876, 3.616, 21.934], [0.837, 8.868, 23.892], [2.481, 0.101, 20.036], [3.566, 0.195, 16.4], [8.526, 8.867, 23.94], [7.657, 3.186, 19.639], [6.125, 3.621, 21.927], [5.048, 7.539, 16.547], [8.032, 8.699, 17.25], [3.831, 7.162, 19.482], [7.377, 3.619, 23.513], [3.28, 8.872, 23.936], [6.084, 8.87, 23.881], [4.716, 8.871, 22.406], [0.536, 7.667, 17.877], [9.968, 8.87, 22.417], [3.279, 1.87, 23.935], [5.48, 6.924, 18.371], [3.596, 3.619, 22.118], [7.55, 8.911, 19.375], [4.397, 5.303, 20.279], [4.765, 8.89, 20.302], [3.6, 7.12, 22.126], [8.366, 6.777, 17.969], [4.716, 1.871, 22.406], [7.379, 0.118, 23.513], [0.835, 1.871, 23.894], [9.967, 1.87, 22.418], [2.129, 3.618, 23.516], [5.891, 10.151, 19.173], [6.07, 9.344, 17.36], [8.849, 7.122, 22.121], [6.079, 5.37, 23.884], [2.129, 7.119, 23.517], [6.126, 7.118, 21.925], [0.878, 7.122, 21.932], [9.829, 5.992, 20.169], [3.599, 0.122, 22.119], [7.321, 1.033, 19.267], [0.431, 3.429, 14.587], [2.134, 0.119, 23.518], [6.956, 7.748, 15.551], [7.946, 6.849, 20.026], [7.304, 5.107, 20.196], [9.343, 2.04, 20.345], [8.64, 5.476, 15.454], [0.832, 5.374, 23.885], [5.646, 3.149, 18.962], [8.522, 5.372, 23.936], [4.713, 5.369, 22.408], [10.294, 0.294, 16.081], [6.083, 1.872, 23.88], [8.311, 3.824, 17.986], [2.126, 6.053, 19.508], [9.21, 3.179, 13.669], [9.034, 4.862, 12.666], [8.852, 0.119, 22.127], [0.878, 0.118, 21.937], [6.127, 0.118, 21.927], [9.33, 0.162, 19.66], [9.963, 5.372, 22.412], [5.468, 7.804, 12.852], [9.515, 9.951, 17.796], [6.793, 1.077, 15.164], [0.738, 7.251, 19.666], [9.862, 0.342, 11.429], [5.313, 1.28, 16.252], [0.232, 4.982, 17.176], [8.431, 7.1, 14.625], [0.828, 0.583, 19.302], [2.234, 8.59, 19.997], [4.322, 9.13, 15.317], [6.458, 5.457, 12.246], [4.682, 9.477, 13.283], [1.645, 8.006, 16.556], [3.186, 2.494, 14.051], [2.517, 1.809, 15.749], [7.632, 2.681, 14.777], [3.734, 1.825, 20.365], [9.023, 5.214, 17.236], [3.976, 5.711, 13.017], [0.242, 2.814, 11.247], [9.456, 8.287, 15.595], [3.974, 3.552, 19.514], [3.945, 0.818, 13.85], [8.298, 7.211, 12.712], [8.111, 0.079, 15.991]]}, "structure_after_r2SCAN": {"cell_angstrom": [10.5, 10.5, 29.0], "elements": "O O O O Si O Si O O O O O Si O O Si Si Si O Si Si O O O Si O Si O O Si O O O Si O O O O O Si Si O O Si O O O O O Si Si O O O O O O Si Si O Si O O O Si Si O O Si O O Si O O Hf Hf O O O O O O O O O Hf Hf O Hf O Hf Hf Hf Hf O O Hf O Hf O O O O O O O O Hf Hf O Hf Hf Hf O O O Hf O O O O O O Hf O Hf O O O O O O Hf Hf O O O Hf O O O O Hf Hf O O Ta Ta O O O Ta O O O O Ta Al Ta O O O Al O O O Ta O O O", "tags": "10110000110111101011100100001110110111110001000101110100000011100101001011211212112221121211122221221211121222221122222121121111121221211112221211111111111111111111111111", "positions_angstrom": [[4.188, 8.782, 9.283], [8.443, 6.073, 7.602], [6.184, 10.63, 13.639], [4.745, 10.218, 11.412], [9.724, 2.888, 8.083], [2.887, 0.908, 7.787], [4.263, 3.494, 6.755], [10.034, 6.24, 5.592], [0.398, 9.437, 13.411], [9.825, 1.132, 13.976], [4.219, 4.968, 6.088], [10.242, 6.575, 9.879], [3.656, 1.744, 8.916], [4.838, 6.547, 10.511], [4.962, 5.772, 15.508], [7.697, 0.242, 5.613], [1.821, 2.36, 11.348], [8.454, 5.959, 5.968], [4.563, 3.356, 14.095], [4.14, 4.919, 14.449], [5.135, 6.452, 12.113], [3.634, 6.554, 7.95], [2.22, 6.694, 5.786], [2.636, 3.402, 12.23], [1.938, 1.7, 6.701], [7.77, 4.581, 5.378], [6.352, 8.117, 5.872], [4.83, 7.526, 5.728], [8.015, 5.618, 10.193], [5.139, 9.968, 9.884], [8.584, 2.614, 11.959], [3.028, 2.708, 5.999], [8.915, 8.814, 8.742], [9.168, 5.699, 9.039], [8.655, 2.882, 6.895], [9.093, 1.944, 9.263], [2.823, 8.814, 12.795], [2.689, 4.462, 15.056], [2.732, 1.744, 10.214], [9.498, 1.966, 10.824], [7.491, 9.409, 8.256], [9.236, 10.458, 5.169], [0.541, 7.594, 7.686], [0.107, 0.367, 12.782], [6.641, 9.567, 5.14], [3.904, 3.24, 8.347], [10.012, 4.357, 8.718], [6.701, 9.655, 9.639], [6.643, 8.289, 7.455], [3.799, 7.204, 9.435], [8.009, 5.888, 11.798], [0.82, 7.254, 12.169], [7.672, 0.173, 7.247], [0.788, 8.913, 9.949], [0.144, 10.117, 7.454], [0.609, 8.67, 5.285], [5.844, 3.1, 6.584], [0.024, 8.908, 8.534], [0.727, 7.261, 6.086], [7.322, 1.73, 5.06], [1.454, 8.175, 13.349], [1.511, 1.218, 12.529], [2.385, 6.89, 10.126], [1.306, 0.767, 5.529], [0.179, 10.134, 5.824], [0.941, 7.384, 10.568], [0.671, 2.4, 7.502], [1.544, 7.457, 14.769], [3.73, 6.478, 6.352], [7.495, 7.1, 5.326], [4.989, 0.909, 9.162], [7.357, 3.101, 5.967], [1.534, 9.874, 16.146], [2.71, 3.664, 17.958], [7.131, 7.186, 23.258], [1.256, 3.653, 16.464], [3.125, 7.658, 17.245], [8.279, 1.936, 23.686], [3.698, 0.085, 18.129], [8.605, 3.687, 21.873], [-0.111, 2.146, 16.651], [9.802, 8.859, 20.11], [3.028, 5.432, 23.683], [0.631, 3.683, 21.68], [0.592, 8.935, 23.638], [2.391, 0.135, 19.751], [3.507, 0.266, 16.12], [8.28, 8.934, 23.686], [7.532, 3.232, 19.404], [5.88, 3.688, 21.673], [4.995, 7.536, 16.407], [7.937, 8.75, 16.998], [3.654, 7.243, 19.293], [7.131, 3.686, 23.259], [3.034, 8.939, 23.682], [5.838, 8.937, 23.627], [4.47, 8.938, 22.152], [0.399, 7.752, 17.66], [9.722, 8.936, 22.164], [3.034, 1.936, 23.682], [5.434, 7.054, 18.301], [3.35, 3.686, 21.865], [7.42, 9.004, 19.132], [4.255, 5.385, 20.05], [4.562, 9.005, 20.062], [3.355, 7.186, 21.873], [8.211, 6.822, 17.736], [4.47, 1.938, 22.152], [7.134, 0.184, 23.259], [0.59, 1.937, 23.64], [9.722, 1.937, 22.165], [1.884, 3.684, 23.262], [5.757, 10.217, 18.918], [5.989, 9.366, 17.106], [8.603, 7.189, 21.867], [5.834, 5.437, 23.63], [1.884, 7.186, 23.263], [5.881, 7.184, 21.671], [0.633, 7.189, 21.679], [9.592, 6.073, 19.909], [3.354, 0.189, 21.866], [7.173, 1.113, 19.012], [0.726, 3.304, 14.319], [1.889, 0.185, 23.264], [6.893, 7.687, 15.348], [7.64, 6.898, 19.749], [7.107, 5.134, 19.977], [9.224, 2.108, 20.097], [8.631, 5.431, 15.274], [0.586, 5.44, 23.631], [5.533, 3.273, 18.655], [8.276, 5.439, 23.682], [4.468, 5.435, 22.154], [10.236, 0.408, 15.954], [5.838, 1.939, 23.626], [8.213, 3.88, 17.779], [1.942, 6.128, 19.343], [9.271, 3.354, 13.699], [9.071, 5.078, 12.706], [8.607, 0.186, 21.873], [0.632, 0.185, 21.683], [5.882, 0.185, 21.673], [9.216, 0.228, 19.427], [9.718, 5.439, 22.158], [5.391, 7.934, 12.749], [9.392, 10.028, 17.571], [6.728, 1.223, 15.027], [0.53, 7.302, 19.452], [9.858, 0.451, 11.351], [5.298, 1.32, 16.181], [0.134, 5.08, 17.012], [8.382, 7.065, 14.406], [0.729, 0.634, 19.038], [2.056, 8.652, 19.767], [4.244, 9.07, 15.149], [6.486, 5.562, 12.283], [4.535, 9.597, 13.188], [1.575, 8.079, 16.407], [2.771, 2.592, 13.998], [2.414, 1.916, 15.817], [7.629, 2.818, 14.669], [3.72, 1.855, 20.099], [8.919, 5.282, 17.06], [4.011, 5.745, 13.041], [0.393, 2.852, 10.84], [9.367, 8.263, 15.376], [3.91, 3.622, 19.332], [3.604, 0.8, 13.952], [8.26, 7.389, 12.497], [8.04, 0.116, 15.727]]}, "run_times": ["melt and quench of 2 cells with the learned potential PET-MAD, 64 runs (170 atoms): 2,696 to 5,265 s each on 4 vCPUs (AMD EPYC, Intel Xeon).", "r²SCAN relaxation, 128 runs (170 atoms): 122 to 1,030 s each on 16 vCPUs (AMD EPYC, Intel Xeon).", "HSE06 single point, 4 runs (170 atoms): 577 to 1,175 s each on 16 vCPUs (Intel Xeon)."]}